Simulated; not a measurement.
{"formula": "C8H10N4O4S", "space_group": "P-1", "property": "Bader charges", "method": {"name": "r²SCAN+rVV10, with Bader's analysis of the density", "program": "our DFT code", "known_error": "In our tests on over 100 crystals, our DFT code's and VASP's mean charges of an element differed by 0.01 e in the median, and by about 0.3 e at most, in perchlorates, where our DFT code's match a calculation with all the electrons."}, "notes": ["Sites are numbered by element in the order of the structure's list, and are given only where an element's atoms differ by 0.05 e or more.", "A Bader charge is not an oxidation state: in a salt it's usually smaller, and in an alloy it also counts how the atoms share the space.", "Our own script averages the atoms' charges, and gives any maximum of the density on a bond between two like atoms of a non-metal or metalloid to those atoms."], "caution": "The crystal's structure or ground state is in some doubt; see the notes after the results.", "structure": {"cell": {"a": 5.999, "b": 7.166, "c": 12.184, "alpha": 76.04, "beta": 84.74, "gamma": 88.4}, "sites": [["C", "2i", 0.0822, 0.3271, 0.3973], ["C", "2i", 0.09, 0.2459, 0.6011], ["C", "2i", 0.1301, 0.7525, 0.5872], ["C", "2i", 0.1253, 0.8304, 0.3861], ["C", "2i", 0.1622, 0.1948, 0.9896], ["C", "2i", 0.1923, 0.3243, 0.4926], ["C", "2i", 0.2183, 0.2537, 0.6991], ["C", "2i", 0.2359, 0.8319, 0.4806], ["H", "2i", -0.0032, 0.066, 0.8157], ["H", "2i", 0.1009, 0.6894, 0.9374], ["H", "2i", 0.1313, 0.6864, 0.079], ["H", "2i", 0.1577, 0.3909, 0.3127], ["H", "2i", 0.2118, 0.8875, 0.3032], ["H", "2i", 0.357, 0.3871, 0.4834], ["H", "2i", 0.3959, 0.062, 0.9007], ["H", "2i", 0.3733, 0.4483, 0.1474], ["H", "2i", 0.4016, 0.8918, 0.4712], ["H", "2i", 0.4518, 0.6028, 0.208], ["O", "2i", 0.1699, 0.6528, 0.7789], ["O", "2i", 0.3321, 0.5687, 0.1674], ["O", "2i", 0.3948, 0.3434, 0.6849], ["O", "2i", 0.4123, 0.8546, 0.6753], ["N", "2i", 0.0376, 0.7228, 0.0102], ["N", "2i", 0.1313, 0.1564, 0.8033], ["N", "2i", 0.246, 0.753, 0.6873], ["N", "2i", 0.253, 0.1455, 0.8954], ["S", "2i", 0.3096, 0.1455, 0.1074]], "relaxed_in": "r²SCAN+rVV10", "starting_structure": "a measured one from the Crystallography Open Database"}, "values": {"mean_charges_e": {"C": 0.33, "H": 0.37, "O": -0.87, "N": -0.68, "S": -0.17}, "charges_of_unlike_sites_e": {"C1": 0.01, "C2": -0.03, "C3": 0.21, "C4": -0.01, "C5": 0.95, "C6": 0.0, "C7": 1.52, "C8": 0.02, "H1": 0.47, "H2": 0.49, "H3": 0.54, "H4": 0.18, "H5": 0.1, "H6": 0.1, "H7": 0.49, "H8": 0.59, "H9": 0.12, "H10": 0.63, "O1": -0.5, "O2": -1.24, "O3": -1.23, "O4": -0.5, "N1": -1.34, "N2": -0.88, "N3": 0.36, "N4": -0.88}, "mean_basin_volumes_Å3": {"C": 9.0, "H": 3.6, "O": 16.7, "N": 11.7, "S": 30.4}}, "ground_state": {"method": "r²SCAN+rVV10", "program": "our DFT code", "energy_above_hull_meV_per_atom": 303, "magnetic_order": "none"}, "notes_on_the_results": {"notes": ["The remaining notes are on the crystal's structure and ground state.", "In our tests on crystals of molecules, so narrow a gap in r²SCAN+rVV10 was typically 25 to 40% narrower than HSE06's, which may itself be too narrow."]}, "run_times": {"this_property": ["Our DFT code, r²SCAN+rVV10 single point with Bader charges (54 atoms, 90 k-points): 34 s on 16 vCPUs (AMD EPYC)."]}}